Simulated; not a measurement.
{"formula": "GaAl7O12", "space_group": "R-3", "property": "point defect", "of": {"defect": "interstitial H"}, "method": {"name": "r²SCAN supercell at one k-point, searched from several starting structures in PBEsol, corrected for its size, and set against HSE06's band edges, with the energies of the states that are stable or nearly so from a larger supercell of 160 atoms", "program": "VASP 6.6.1, with our DFT code for the band edges and the permittivity, and pydefect 0.10.1 for the correction", "known_error": "Hydrogen's levels were 0.07 eV from measured ones on average in eight semiconductors, though in wide gaps it came out deep where a shallow state is also seen; formation energies were 0.5 eV off for Schottky and Frenkel pairs, nearly all in halides, and a like calculation of neutral oxygen vacancies was 0.8 eV off; those tests had no larger supercell."}, "notes": ["Charges from +1 to −3 were calculated, in a supercell of 80 atoms whose images lie 9.6 Å apart. There, at one mean-value k-point, away from Γ, VASP relaxed 40 defect structures with PBEsol, and then, with r²SCAN, the best at each charge that the defect held. A relaxation stops, often at its first step in the second functional, once it is predicted to gain under 4 meV more in the first or 8 meV in the second, and that gain is counted. One that runs out of steps may have up to 50 meV left. The size correction (after Kumagai and Oba) uses a static permittivity of 9.6 to 12.0 by axis.", "A charge more negative than −1 would be unusual for this defect, and isn't counted. Its last electrons may be trapped on the host's atoms beside it. Whether a charge more negative than −1 is stable isn't known, since that turns on an energy that this method can't give.", "Only its likeliest places were calculated, so a lower one may have been missed. Only the nearest neighbours are listed, so longer bonds may be left out. HSE06 often makes so wide a gap too narrow, by a few tenths of an eV or, in the widest, by over 2 eV, so levels may lie further from one edge or both than is given, and one just inside the true gap may be missed. The edges' error also passes into the formation energies of charged states, and of those with a shallow or localised carrier.", "The remaining notes are on the crystal's structure and ground state.", "The gap in r²SCAN is typically 20 to 30% too narrow, by our tests."], "caution": "Some of these results are doubtful; see the notes after them.", "structure": {"cell": {"a": 9.575, "c": 13.056}, "sites": [["Ga", "6c", 0, 0, 0.1435], ["Al", "6c", 0, 0, 0.3511], ["Al", "18f", 0.0017, 0.5011, 0.1475], ["Al", "18f", 0.0024, 0.5004, 0.3514], ["O", "18f", 0.0005, 0.347, 0.7513], ["O", "18f", 0.0025, 0.1565, 0.2523], ["O", "18f", 0.0138, 0.179, 0.5833], ["O", "18f", 0.0139, 0.8276, 0.0815]], "relaxed_in": "r²SCAN", "starting_structure": "an ordered model of a disordered alloy, made by putting other elements into a structure from the Materials Project or the Crystallography Open Database and relaxing it with the learned potential PET-OMat"}, "values": {"host_band_gap_eV": 7.4, "stable_charges": [1, -1], "further_charges_may_be_stable": true, "transition_levels": [{"charges": "+1/-1", "above_valence_band_eV": 5.12, "below_conduction_band_eV": 2.28}], "formation_energy_with_fermi_level_at_valence_band_top_eV": {"+1": -1.66, "0": 4.24, "-1": 8.58}, "formation_energy_with_fermi_level_in_mid_gap_eV": 2.04, "growth_for_these_energies": {"favours_the_defect": "most", "chemical_potentials_from_elements_at_0_K_eV": {"H": -0.71}, "in_equilibrium_with": ["H₂ gas at 1000 K and 1 bar"]}}, "ground_state": {"method": "r²SCAN", "program": "our DFT code", "energy_above_hull_meV_per_atom": 8, "magnetic_order": "none"}, "notes_on_the_results": {"notes": ["Aligned by the mean electrostatic potential, HSE06's valence-band top lies 0.88 eV below r²SCAN's, and its conduction-band bottom 0.15 eV above r²SCAN's, whose gap is 6.37 eV with the supercell's settings. Unless it is said below, a deep level stays put while those edges move, so its depth changes by that edge's shift.", "With r²SCAN, VASP also relaxed the states that are stable or nearly so in a larger supercell, of 160 atoms whose images lie 11.9 Å apart, and corrected them likewise. That changed their energies by +0.01 eV at +1, 0.00 eV at 0, −0.01 eV at −1, 0.00 eV at −2 and −0.18 eV at −3. The results include those changes, while the structures and any other state's energy are the first cell's. Counting from the valence-band top, the first cell alone gave (+1/−1) at 5.13 eV. Not all of that is settled.", "The level (+1/−1) takes more than one electron at once (negative U), and there the charge 0 lies 0.77 eV higher.", "At a charge of +1, it has 1 O at 1.00 Å. At a charge of −1, it has 2 Ga at 1.65 Å. At a charge of −3, it has 2 Ga at 1.65 Å, and one Ga atom has moved 1.1 Å off its site.", "These numbers aren't settled, and are only for information. With the Fermi level at the valence-band top, the formation energy came out at 16.43 eV at a charge of −2 and 23.25 eV at −3. Counted from the valence-band top, the runs put the level (−1/−3) at 7.33 eV.", "H₂ is taken as no richer than at 1000 K and 1 bar, and all else is at 0 K. Steam and hydrogen's other gaseous compounds are counted only as solids at 0 K, so in a crystal that hydrogen reduces easily the true formation energy is higher. With the Fermi level less than 1.66 eV above the valence-band top its energy is below zero, so it would form until it had pushed the Fermi level back."]}, "run_times": {"this_property": ["Our DFT code, r²SCAN single point (40 atoms, 32 k-points): 21 s on 4 vCPUs (AMD EPYC 7R32).", "Our DFT code, HSE06 single point with band energies (40 atoms, 3×3×3 k-mesh, bands at 4 k-points): 71 s on 16 vCPUs (AMD EPYC 9R45).", "Our DFT code, r²SCAN single point with band energies (40 atoms, 54 k-points, bands at 4 k-points): 31 s on 4 vCPUs (AMD EPYC 7R43).", "Our DFT code, r²SCAN DFPT Γ-point phonons, permittivity and Born charges with their ground state (40 atoms, 32 k-points, further k-points of its own for the field's response): 69 s on 16 vCPUs (AMD EPYC).", "pydefect, finite-size charge corrections, 46 runs: 2 to 3 s each on 4 vCPUs, summing to 1.7 min.", "Its runs, timed or not, include those on the perfect crystal, and any on an element, but not those behind its hull of competing phases."]}}